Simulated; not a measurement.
{"formula": "YPd2Sn4", "space_group": "Pnma", "property": "electric field gradients and quadrupole couplings", "method": {"name": "r²SCAN", "program": "our DFT code", "known_error": "In our tests on 74 crystals, 83 quadrupole couplings of various elements lay typically 10% from the measured ones, and within 25% four times in five, though small ones can be far off."}, "notes": ["The gradients are for atoms at rest. Vzz is the tensor's principal value of largest size. A coupling is the size of eQVzz/h, for the isotope's tabulated quadrupole moment Q (Stone, IAEA, INDC(NDS)-0833, 2021). A site's number counts its element's sites in the structure's order.", "Spin–orbit coupling is left out, which can move the gradients at and beside Sn. In our tests it moved some heavy elements' by next to nothing, and Bi's in Bi₂Se₃ by over half."], "caution": "Some of these results are doubtful; see the notes after them.", "structure": {"cell": {"a": 19.004, "b": 4.378, "c": 7.518}, "sites": [["Y", "4c", 0.1438, 0.25, 0.0363], ["Pd", "4c", 0.2153, 0.25, 0.5521], ["Pd", "4c", 0.4597, 0.25, 0.7438], ["Sn", "4c", 0.0654, 0.25, 0.4888], ["Sn", "4c", 0.3066, 0.25, 0.2576], ["Sn", "4c", 0.3181, 0.25, 0.8332], ["Sn", "4c", 0.4672, 0.25, 0.3731]], "relaxed_in": "r²SCAN", "starting_structure": "a calculated one from the Alexandria database"}, "values": {"sites": {"Y": {"Vzz_1e21_V_per_m2": 3.14, "asymmetry": 0.57}, "Pd1": {"Vzz_1e21_V_per_m2": 1.45, "asymmetry": 0.19, "Vzz_axis": "at 60° to its shortest bond (to Sn)", "isotope": "105Pd", "quadrupole_coupling_size_MHz": 23.1, "highest_NQR_line_MHz": 6.87}, "Pd2": {"Vzz_1e21_V_per_m2": -1.38, "asymmetry": 0.47, "Vzz_axis": "along b", "isotope": "105Pd", "quadrupole_coupling_size_MHz": 22.0, "highest_NQR_line_MHz": 6.35}, "Sn1": {"Vzz_1e21_V_per_m2": 3.85, "asymmetry": 0.52}, "Sn2": {"Vzz_1e21_V_per_m2": 17.4, "asymmetry": 0.47}, "Sn3": {"Vzz_1e21_V_per_m2": 11.3, "asymmetry": 0.08}, "Sn4": {"Vzz_1e21_V_per_m2": 14.5, "asymmetry": 0.04}}}, "ground_state": {"method": "r²SCAN", "program": "our DFT code", "energy_above_hull_meV_per_atom": 52, "magnetic_order": "none"}, "notes_on_the_results": {"notes": ["At Pd1, a coarser mesh of k-points changes the gradient by 11%.", "At Pd2, a coarser mesh of k-points changes the gradient by 15%.", "By Löwdin's projections, Pd1's d orbitals hold 9.33 electrons, and dxy + dx²−y² − (dxz + dyz)/2 − dz² is +0.01, with z along the axis of Vzz; Pd2's d orbitals hold 9.33 electrons, and dxy + dx²−y² − (dxz + dyz)/2 − dz² is +0.01, with z along the axis of Vzz. These counts move charge from anions to cations, so they compare only between sites with like neighbours, and to about 0.03 electron. A positive imbalance makes Vzz more positive, but uneven p orbitals, which aren't counted, often outweigh it.", "The gradient at Pd1 and Pd2 is what is left of large parts that cancel. In our repeats of gradients over 0.3 × 10²¹ V/m² that passed our other checks, our DFT code's and VASP's sizes differed by over a quarter at 3 of 36 sites of Pd and 12 of 55 of Pt.", "At Y, Sn1, Sn2, Sn3 and Sn4, a coarser mesh of k-points may change the gradient by up to a quarter, or by 0.04 × 10²¹ V/m² where it is small."]}, "run_times": {"this_property": ["Our DFT code, r²SCAN single point with electric field gradients, 2 runs (28 atoms): 22 s (100 k-points) and 2.4 min (160 k-points) on 16 vCPUs (Intel Xeon).", "Our DFT code, r²SCAN single point (28 atoms, 140 k-points): 68 s on 16 vCPUs (Intel Xeon).", "Together these used 62 vCPU-minutes."]}}